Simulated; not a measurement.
{"formula": "Mn2Co2Ni2InGa", "space_group": "P-4m2", "property": "orbital make-up of the electronic states", "method": {"name": "r²SCAN, with Löwdin's projections of the states", "program": "our DFT code", "known_error": "In our tests on 61 crystals, our DFT code and VASP agreed within 0.05 eV on a centre and 1 point on a share nine times in ten, but another choice of orbitals often changes a share by 10 to 60% of itself, and typically moves a centre by 0.1 eV, or by 0.3 for an early metal's d and 0.7 for a metal's p."}, "notes": ["Our DFT code projects the states on free atoms' orbitals, made orthogonal by Löwdin's method, and our own script averages over energy, so counts and shares are approximate.", "A shell's centre is the mean energy of the middle 80% of its filled states, over all its element's atoms, and its marks are the means around their 10% and 90% points. Its count includes its share of the bonds, so a formally empty shell has one too.", "Energies are from the Fermi level, and states are counted down to −12 eV, or −17 for In 5s, In 5p, Ga 4s and Ga 4p. A shell may have gaps between its marks, so its centre is a mean and needn't be a level. Weight in a distant band can pull a mark far out, and the centre too.", "Densities of states are of both spins, and are converged to about 5%, except beside narrow peaks and in dips. Those at the Fermi level are averaged over about 0.1 eV, so beside a steep edge they take in its tail.", "The rest of the states lies in shells that aren't named, such as most elements' outer s, or in no orbital, as between the atoms. Most metals' empty p shells aren't projected on, so their neighbours' counts and shares take in part of that weight.", "These states are calculated without spin–orbit coupling, which would split In 5p.", "The remaining notes are on the crystal's structure and ground state.", "r²SCAN puts the magnetic metals Cr, Fe and Co too low in energy beside many of their compounds, so one that has been made can seem unstable, most of all where that element is among its competing phases.", "r²SCAN can give a metal moments that are too large, or that the real one lacks, and can choose the wrong order."], "structure": {"cell": {"a": 4.138, "c": 5.929}, "sites": [["Mn", "1a", 0, 0, 0], ["Mn", "1c", 0.5, 0.5, 0.5], ["Co", "2g", 0, 0.5, 0.2655], ["Ni", "2g", 0, 0.5, 0.7345], ["In", "1b", 0.5, 0.5, 0], ["Ga", "1d", 0, 0, 0.5]], "relaxed_in": "r²SCAN", "starting_structure": "a calculated one from the Open Quantum Materials Database"}, "values": {"filled_shells": {"Mn 3d": {"electrons_per_atom": 5.7, "centre_eV": -2.48, "lower_mark_eV": -4.3, "upper_mark_eV": -0.9}, "Co 3d": {"electrons_per_atom": 7.9, "centre_eV": -1.89, "lower_mark_eV": -3.8, "upper_mark_eV": -0.7}, "Ni 3d": {"electrons_per_atom": 8.9, "centre_eV": -2.11, "lower_mark_eV": -3.6, "upper_mark_eV": -1.1}, "In 5s": {"electrons_per_atom": 1.3, "centre_eV": -6.88, "lower_mark_eV": -8.8, "upper_mark_eV": -2.9}, "In 5p": {"electrons_per_atom": 2.8, "centre_eV": -3.57, "lower_mark_eV": -6.4, "upper_mark_eV": -0.9}, "Ga 4s": {"electrons_per_atom": 1.3, "centre_eV": -7.48, "lower_mark_eV": -9.3, "upper_mark_eV": -3.3}, "Ga 4p": {"electrons_per_atom": 2.8, "centre_eV": -3.73, "lower_mark_eV": -6.3, "upper_mark_eV": -1.0}}, "states_at_the_fermi_level_per_eV_per_atom": 0.29, "mean_states_per_eV_per_atom_in_ranges_from_the_fermi_level": {"−1.5 to 0 eV": 1.23, "−0.3 to 0 eV": 0.35, "0 to 0.3 eV": 0.24, "0 to 1.5 eV": 0.44}, "shares_at_the_fermi_level_percent": {"Mn 3d": 25, "Co 3d": 24, "Ni 3d": 16, "In 5p": 10, "Ga 4p": 9, "Ga 4s": 2, "In 5s": 1, "the rest": 13}, "states_at_the_fermi_level_per_eV_per_atom_of_its_element": {"Mn 3d": 0.29, "Co 3d": 0.28, "Ni 3d": 0.19, "In 5s": 0.032, "In 5p": 0.22, "Ga 4s": 0.041, "Ga 4p": 0.2}}, "ground_state": {"method": "r²SCAN", "program": "our DFT code", "energy_above_hull_meV_per_atom": 41, "magnetic_order": "ferromagnetic"}, "notes_on_the_results": {"notes": ["Within 1.5 eV of the Fermi level the density of states, per eV and atom and averaged over about 0.1 eV, is highest (2.57) at the lower end of that range. Within 1.5 eV of the Fermi level it is lowest (0.17) at +0.45 eV."]}, "run_times": {"this_property": ["Our DFT code, r²SCAN single point with density of states (8 atoms, 486 k-points, 2,816-point k-mesh for the density of states, spin-polarised): 55 s on 16 vCPUs (AMD EPYC)."]}}